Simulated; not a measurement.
{"title": "CCl₄ breaking its C–Cl bond, on bare anatase TiO₂(001)", "sort": "an etchant's dissociation", "process": "chemical etching, by neutral molecules or atoms in a vacuum, with no ions, light or solvent", "equation": "the surface + CCl₄(g) → CCl₃ (near the surface, with no covalent bond to it) + Cl (on 1 Ti), with the surface's Ti91–O101 and Ti95–O105 parted, where the CCl₃ is held as a cation, with a Bader charge of +0.7", "notation": "A star marks an atom that is bound to the rest of the solid, a dot a dangling bond, and (g) one molecule or atom in the gas.", "surface": "bare anatase TiO₂(001).", "molecules": ["CCl₄, carbon tetrachloride"], "series": [{"series": "A molecule breaks one of its bonds on a bare surface (the surface: bare anatase TiO₂(001))", "what_changes": "the etchant", "here": "CCl₄"}, {"series": "A molecule breaks one of its bonds on a bare surface (the etchant: CCl₄)", "what_changes": "the surface and its site", "here": "bare anatase TiO₂(001)"}], "method": {"slab": "The slab was cut from the bulk crystal, with 4 trilayers, of which the lowest 2 are held. Its back is bare and relaxed. For this record DFT relaxed all but the 54 held atoms of the slab's 108 (Ti₃₆O₇₂), in a periodic cell of 11.33 by 11.33 Å at 90° (1.28 nm²) that is 25 Å high.", "dft": "Plane-wave PAW DFT, with a cutoff of 540 eV (around which the plane waves fade out), a 2×2 mesh of k-points shifted from Γ by 0.5 and 0.5 of a step, Gaussian smearing of 0.01 eV and a dipole correction. Each gas is one molecule in a box, at the same cutoff. Structures were converged on r²SCAN+rVV10's own forces, to 0.03 eV/Å unless a doubt says otherwise, by our optimiser, in which a learned potential only chooses the next point. Each energy is then a single point with a search for lower electronic states, magnetic ones included. The values in HSE06-D3(BJ), rev-vdW-DF2 and RPBE are such single points on r²SCAN+rVV10's structures, and not those methods' own minima or saddles. RPBE has no dispersion term, so can put a state that dispersion binds, as it does a large adsorbed molecule, far too high.", "search": "Paths were searched with the potential PET-MAD (PET-MAD-S 1.6, learned from r²SCAN without spin), with D3(BJ) added. From 2 choices of reacting atoms it relaxed 94 poses with the bonds half made, tried to climb from 0 of them to saddles, and drove the bonds from 10 other starts, and found 7 paths, repeats included. 5 of the lowest paths were then tried in DFT. The record gives one that runs downhill from the gas if there is one, and otherwise the lowest, preferring those without side reactions. Each saddle has a negative curvature in DFT, and was followed down on both sides. A lower path, or another reaction altogether, may exist. Any barrier between the gas and the path's start wasn't searched for in DFT. Beside those counts, a second search from 20 new starts, with another learned potential, offered DFT two further paths. The lowest product was sought from poses of the whole gas, and then by 631 relaxations in another learned potential, with the fragments set down at random sites or as in like cases' products. DFT relaxed 2 of the forms that those searches gave. The times that are listed leave out those searches' runs on the potentials.", "zero_point_terms": "They are harmonic, from the vibrations of 12 atoms at and around the reacting bonds, with all the others held.", "warnings": "The optimiser's points go through the program's interface for dynamics, which can warn of a trajectory's energy whenever the search jumps to an unrelated structure. A real change of electronic state at a given structure shows against its single point, and is then listed as a doubt."}, "known_errors": ["This sort of step hasn't been checked against measurements. Where 17 saddles from the same search were set against experiments, mostly for small molecules on silicon and metals, r²SCAN+rVV10's energy from the gas was off by 0.38 eV on average (70% of their mean size), and too low in 16.", "In a random 44 steps with a whole barrier, a harder search from another seed moved that by a mean 0.04 eV (3%), and lowered no highest saddle by over 0.05 eV, but in two it found only a barrier 0.3 or 0.5 eV (5 or 48%) higher. Of eight with a partial or stray path, it lowered one by 1.05 eV (75% of those barriers' mean). Of 11 with no barrier, it gave a saddle in one. ", "Energies are electronic ones, extrapolated to no smearing, with no zero-point, thermal or entropy terms and no spin–orbit coupling. They hold for this slab and coverage, and the slab's size wasn't varied for this case.", "The usual search tries only some starts, at nearby pairs of sites, so for a dissociation it can miss a much easier route, such as an attack from another side or by a farther atom."], "doubts": ["This slab is the plain cut, which leaves out any reconstruction of the real clean face. An adsorbate can open its strained Ti–O–Ti bridges.", "Some of these results are doubtful; see the notes after them."], "reacting_bonds": {"mechanism_searched": "One C–Cl bond parts. The halves were drawn towards open atoms of the surface, but are free to end anywhere, or to part further.", "site_and_mechanism": "with Cl drawn to Ti and C to O", "bonds_to_break": ["Cl110–C109"], "pairs_that_the_search_drew_together": ["Ti91–Cl110", "O100–C109"]}, "outcome": "One saddle was found on the path. The lowest product found with no other bond of the gas parted is CCl₃ (on 1 O and 1 Ti) + Cl (on 1 Ti).", "values": [{"quantity": "barrier", "definition": "The energy of the saddle less that of the path's start.", "eV": {"r²SCAN+rVV10": 0.89, "HSE06-D3(BJ)": 0.84, "rev-vdW-DF2": 0.85, "RPBE": 0.58}, "agreement": "The slab's 3 methods with dispersion span 0.05 eV, or 6% of r²SCAN+rVV10's value.", "zero_point_term_to_add_eV": {"r²SCAN+rVV10": 0.01}}, {"quantity": "saddle's energy from the gas", "definition": "The energy of the saddle less that of the reactants apart. It's negative where the saddle lies below the gas's level.", "eV": {"r²SCAN+rVV10": 0.29, "HSE06-D3(BJ)": 0.15, "rev-vdW-DF2": 0.37, "RPBE": 0.82}, "agreement": "The slab's 3 methods with dispersion agree on the sign, and span 0.22 eV, or 76% of r²SCAN+rVV10's value. RPBE, without dispersion, has the same sign as r²SCAN+rVV10.", "zero_point_term_to_add_eV": {"r²SCAN+rVV10": 0.03}}, {"quantity": "reverse barrier", "definition": "The energy of the saddle less that of the path's end.", "eV": {"r²SCAN+rVV10": 0.32, "HSE06-D3(BJ)": 0.3, "rev-vdW-DF2": 0.33, "RPBE": 0.27}, "agreement": "The slab's 3 methods with dispersion span 0.03 eV, or 9% of r²SCAN+rVV10's value.", "zero_point_term_to_add_eV": {"r²SCAN+rVV10": -0.01}}, {"quantity": "largest rise", "definition": "Each method's own largest rise from one state to a later one, between the reactants and the products, among the states that it calculated. In r²SCAN+rVV10 it's from the path's start to the saddle.", "eV": {"r²SCAN+rVV10": 0.89, "HSE06-D3(BJ)": 0.84, "rev-vdW-DF2": 0.85, "RPBE": 0.82}, "agreement": "The slab's 3 methods with dispersion span 0.05 eV, or 6% of r²SCAN+rVV10's value.", "zero_point_term_to_add_eV": {"r²SCAN+rVV10": 0.01}}, {"quantity": "adsorption energy", "definition": "The energy of the path's start less that of the reactants apart. It's negative where the gas binds, before it reacts. Only places near the reacting sites were searched.", "eV": {"r²SCAN+rVV10": -0.61, "HSE06-D3(BJ)": -0.69, "rev-vdW-DF2": -0.48, "RPBE": 0.24}, "agreement": "The slab's 3 methods with dispersion agree on the sign, and span 0.21 eV, or 34% of r²SCAN+rVV10's value. RPBE, without dispersion, has the opposite sign to r²SCAN+rVV10.", "zero_point_term_to_add_eV": {"r²SCAN+rVV10": 0.02}}, {"quantity": "reaction energy", "definition": "The energy of the path's end less that of the reactants apart. It's negative where the step releases energy. The product is the minimum in which this path ends, and may not be the lowest.", "eV": {"r²SCAN+rVV10": -0.03, "HSE06-D3(BJ)": -0.15, "rev-vdW-DF2": 0.04, "RPBE": 0.55}, "agreement": "The slab's 3 methods with dispersion disagree on the sign, and span 0.19 eV.", "zero_point_term_to_add_eV": {"r²SCAN+rVV10": 0.04}}, {"quantity": "reaction energy to the lowest product found", "definition": "The energy of the same bond's splitting, to the lowest product of a separate search over sites and conformers, which a learned potential proposed and DFT relaxed. No path to that product was calculated. This case's series take this value. In it C109 is bonded to O102, Cl111, Cl113 and Cl112; Cl110 is bonded to Ti94. The lowest product also has Ti92–O102 and Ti94–O104 parted, which its energy includes.", "eV": {"r²SCAN+rVV10": -3.04, "HSE06-D3(BJ)": -3.36, "rev-vdW-DF2": -2.65, "RPBE": -1.96}, "agreement": "The slab's 3 methods with dispersion agree on the sign, and span 0.71 eV, or 23% of r²SCAN+rVV10's value. RPBE, without dispersion, has the same sign as r²SCAN+rVV10."}], "rate_constants": {"about": "log₁₀ of rates in s⁻¹ over one saddle at one site, by harmonic transition-state theory. Each takes its method's energies, and r²SCAN+rVV10's quantum vibrations of the atoms that the zero-point terms cover, with those under 50 cm⁻¹ raised to that. The spread is that of the methods with dispersion. It isn't the whole error, since tunnelling, other paths, anharmonic motion and the other atoms' entropy are left out. None is given where a barrier is too low for the theory, or from a molecule that the method binds by under 3kT. They haven't been checked against measurements, and aren't rates of growth or etching.", "tables": [{"of": "From the gas over the saddle. It's for a free site and an ideal gas at 1 Torr, and holds while adsorbed molecules mostly desorb again. None is given where they would mostly fill the site.", "rates": [{"celsius": 25, "log10_per_second": {"r²SCAN+rVV10": -4.3, "HSE06-D3(BJ)": -2.0, "rev-vdW-DF2": -5.7, "RPBE": -13.3}, "spread_in_decades": 3.7}, {"celsius": 250, "log10_per_second": {"r²SCAN+rVV10": -1.5, "HSE06-D3(BJ)": -0.2, "rev-vdW-DF2": -2.3, "RPBE": -6.6}, "spread_in_decades": 2.1}, {"celsius": 600, "log10_per_second": {"r²SCAN+rVV10": 0.1, "HSE06-D3(BJ)": 0.9, "rev-vdW-DF2": -0.4, "RPBE": -3.0}, "spread_in_decades": 1.3}]}, {"of": "From the path's start over the saddle. The molecule can desorb instead, so this doesn't rank gases by how readily they react.", "rates": [{"celsius": 25, "log10_per_second": {"r²SCAN+rVV10": -2.5, "HSE06-D3(BJ)": -1.6, "rev-vdW-DF2": -1.7, "RPBE": null}, "spread_in_decades": 0.9}, {"celsius": 250, "log10_per_second": {"r²SCAN+rVV10": 4.2, "HSE06-D3(BJ)": 4.7, "rev-vdW-DF2": 4.6, "RPBE": null}, "spread_in_decades": 0.5}, {"celsius": 600, "log10_per_second": {"r²SCAN+rVV10": 7.7, "HSE06-D3(BJ)": 8.0, "rev-vdW-DF2": 8.0, "RPBE": null}, "spread_in_decades": 0.3}]}, {"of": "Backwards from the path's end over the saddle.", "rates": [{"celsius": 25, "log10_per_second": {"r²SCAN+rVV10": 7.0, "HSE06-D3(BJ)": 7.3, "rev-vdW-DF2": 6.9, "RPBE": 7.8}, "spread_in_decades": 0.4}, {"celsius": 250, "log10_per_second": {"r²SCAN+rVV10": 9.3, "HSE06-D3(BJ)": 9.5, "rev-vdW-DF2": 9.3, "RPBE": 9.8}, "spread_in_decades": 0.2}, {"celsius": 600, "log10_per_second": {"r²SCAN+rVV10": 10.5, "HSE06-D3(BJ)": 10.7, "rev-vdW-DF2": 10.5, "RPBE": 10.8}, "spread_in_decades": 0.2}]}]}, "notes": ["The first search's path had its top at +0.29 eV from the reactants apart in r²SCAN+rVV10, and a saddle at which none of the step's bonds was clearly changing. So the search was repeated from another seed. That gave a path whose saddles and end reach +0.29 eV, and whose end, which may be no minimum or may have reacted further, lies at -0.03 eV. It was less sound or not clearly better, so this record gives the first. The first's end lies at -0.03 eV."], "states": {"about": "All of these are r²SCAN+rVV10's, unless a key names another method. An atom's number is its place in the cell, and a bonded neighbour is any atom within about 1.3 times the sum of the covalent radii, which at a saddle can be a mere contact. Energies count from the surface before the step, with any arriving gas far away. An imaginary wavenumber is from DFT's curvature along a direction that the optimiser's model gave, so its size is a lower limit. A slab's gap and edges are those of the whole thin slab at its k-points, surface states and underside included, so they aren't the material's own. Those points omit Γ, so they can overstate even the slab's gap, and serve only to compare states. Where a molecule has no bound empty level, its LUMO is a state of its box. The dipole is the whole cell's, and is positive where its positive end is on top.", "in_order": [{"state": "the surface before the step", "is": "a minimum", "bonded_neighbours_Å": {"Ti91": "O100 1.74, O73 1.92, O88 1.94, O82 1.94, O101 2.19", "O100": "Ti91 1.74, Ti93 2.19"}, "bader_charges_e": {"Ti91": 2.29, "O100": -1.1}, "gap_eV": {"r²SCAN+rVV10": 2.63, "HSE06-D3(BJ)": 3.79}, "band_edges_from_the_vacuum_eV": {"r²SCAN+rVV10": {"highest_filled": -6.86, "lowest_empty": -4.22}, "HSE06-D3(BJ)": {"highest_filled": -7.54, "lowest_empty": -3.76}}, "dipole_e_Å": -0.01}, {"state": "the arriving gas", "is": "a molecule of CCl₄", "lengths_Å": {"Cl110–C109": 1.77}, "bonded_neighbours_Å": {"C109": "Cl111 1.77, Cl112 1.77, Cl113 1.77, Cl110 1.77", "Cl110": "C109 1.77"}, "bader_charges_e": {"C109": 0.54, "Cl110": -0.13}, "homo_lumo_gap_eV": {"r²SCAN+rVV10": 5.31, "HSE06-D3(BJ)": 6.55}}, {"state": "the path's start", "is": "a minimum", "energy_eV": -0.61, "lengths_Å": {"Cl110–C109": 1.82, "Ti91–Cl110": 2.67, "O100–C109": 3.31}, "bonded_neighbours_Å": {"Ti91": "O100 1.73, O82 1.93, O88 1.93, O73 1.95, O101 2.41, Cl110 2.67", "O100": "Ti91 1.73, Ti93 2.10", "C109": "Cl111 1.76, Cl113 1.76, Cl112 1.77, Cl110 1.82", "Cl110": "C109 1.82, Ti91 2.67"}, "bader_charges_e": {"Ti91": 2.28, "O100": -1.08, "C109": 0.52, "Cl110": -0.15, "sum over the atoms from the gas": 0.0}, "gap_eV": {"r²SCAN+rVV10": 2.64, "HSE06-D3(BJ)": 3.79}, "dipole_e_Å": 0.16}, {"state": "the saddle", "is": "a saddle", "energy_eV": 0.29, "lengths_Å": {"Cl110–C109": 3.37, "Ti91–Cl110": 2.28, "O100–C109": 3.32}, "imaginary_wavenumber_per_cm": 48, "bonded_neighbours_Å": {"Ti91": "O100 1.74, O88 1.92, O82 1.94, O73 2.07, Cl110 2.28", "O100": "Ti91 1.74, Ti93 1.89", "C109": "Cl113 1.65, Cl111 1.65, Cl112 1.67", "Cl110": "Ti91 2.28"}, "bader_charges_e": {"Ti91": 2.26, "O100": -1.09, "C109": 0.46, "Cl110": -0.61, "sum over the atoms from the gas": 0.16}, "gap_eV": {"r²SCAN+rVV10": 0.72, "HSE06-D3(BJ)": 1.6}, "dipole_e_Å": 0.58, "other_bonds_since_the_reactants": "Ti91–O101 and Ti95–O105 parted"}, {"state": "the path's end", "is": "a minimum", "energy_eV": -0.03, "lengths_Å": {"Cl110–C109": 5.48, "Ti91–Cl110": 2.24, "O100–C109": 4.02}, "bonded_neighbours_Å": {"Ti91": "O100 1.75, O88 1.93, O82 1.94, O73 2.08, Cl110 2.24", "O100": "Ti91 1.75, Ti93 1.86", "C109": "Cl111 1.64, Cl113 1.65, Cl112 1.67", "Cl110": "Ti91 2.24"}, "bader_charges_e": {"Ti91": 2.26, "O100": -1.08, "C109": 0.47, "Cl110": -0.58, "sum over the atoms from the gas": 0.13}, "gap_eV": {"r²SCAN+rVV10": 1.45, "HSE06-D3(BJ)": 2.23}, "dipole_e_Å": 0.34, "other_bonds_since_the_reactants": "Ti91–O101 and Ti95–O105 parted"}]}, "structures": {"about": "Positions in Å of the reacting groups and the atoms that hold them, with the vacuum along +z. The minima and saddles are r²SCAN+rVV10's. The slab is periodic in its plane, so two bonded atoms may be printed a cell apart.", "the path's start": "O73 11.32 1.75 11.68; O82 13.18 2.01 13.26; O88 9.45 2.01 13.25; Ti91 11.32 1.72 13.63; Ti93 11.32 -2.00 13.57; O100 11.32 0.04 14.05; O101 11.32 4.06 14.19; C109 11.10 0.83 17.26; Cl110 11.25 2.33 16.22; Cl111 9.62 -0.01 16.81; Cl112 11.01 1.38 18.94; Cl113 12.51 -0.19 17.03", "the saddle": "O73 11.30 1.68 11.69; O82 13.14 1.98 13.24; O88 9.50 2.05 13.29; Ti91 11.31 1.59 13.76; Ti93 11.33 -1.85 13.49; O100 11.26 -0.09 14.18; O101 11.40 5.13 15.04; C109 12.13 -0.70 17.33; Cl110 11.47 2.29 15.92; Cl111 10.53 -0.96 17.01; Cl112 12.54 0.33 18.57; Cl113 13.31 -1.48 16.46", "the path's end": "O73 11.30 1.68 11.68; O82 13.14 1.96 13.25; O88 9.49 2.03 13.27; Ti91 11.31 1.59 13.76; Ti93 11.33 -1.81 13.48; O100 11.27 -0.10 14.21; O101 11.35 5.31 15.17; C109 11.82 -2.90 17.04; Cl110 11.34 2.42 15.84; Cl111 11.23 -4.41 17.35; Cl112 10.80 -1.58 17.07; Cl113 13.40 -2.70 16.63"}, "notes_on_the_results": {"doubts": ["At the saddle none of the step's own bonds is clearly forming or breaking: each is either well beyond a bond's length or little changed by the unstable mode, in which Cl113 moves most. So it's either a very loose saddle or that of another motion on the way, such as a group's turning. Values that rest on it are this path's, and a better path may lie lower."]}, "run_times": ["search for the step's paths with the learned potential PET-MAD and D3(BJ), 2 runs (113 atoms): 3,550 to 5,184 s each on 16 vCPUs (AMD EPYC).", "starts for a second search with the learned potential PET-MAD and D3(BJ), 2 runs (113 atoms): 443 to 569 s each on 8 vCPUs (AMD EPYC).", "searches for saddles and their ends with a learned potential, and not DFT, 2 runs (113 atoms): 120 to 196 s each on one shared H100.", "single points on a second search's paths with the learned potential PET-MAD and D3(BJ), 2 runs (113 atoms): 106 to 125 s each on 4 vCPUs (AMD EPYC, Intel Xeon).", "r²SCAN+rVV10 relaxation, with the learned potential PET-MAD choosing the steps, 9 runs (108 to 113 atoms): 98 to 375 s each on 16 vCPUs (AMD EPYC 9755, Intel Xeon, Intel Xeon 6975P-C).", "r²SCAN+rVV10 single point, with a search for lower electronic states, 15 runs (108 to 113 atoms): 146 to 1,072 s each on 16 vCPUs (AMD EPYC, AMD EPYC 9755, Intel Xeon, Intel Xeon 6975P-C).", "r²SCAN+rVV10 relaxation of a molecule in the DFT code, with the learned potential PET-MAD choosing the steps (5 atoms): 26 s on 8 vCPUs (AMD EPYC).", "r²SCAN+rVV10 single point of a molecule in the DFT code, with a search for lower electronic states (5 atoms): 29 s on 8 vCPUs (AMD EPYC).", "r²SCAN+rVV10 search for saddles and their ends in the DFT code, with the learned potential PET-MAD choosing the steps, 2 runs (113 atoms): 3,740 to 12,392 s each on 16 vCPUs (AMD EPYC, Intel Xeon).", "rev-vdW-DF2 single point, with a search for lower electronic states, 2 runs (108 to 113 atoms): 179 to 280 s each on 16 vCPUs (AMD EPYC 9755, Intel Xeon).", "RPBE single point, with a search for lower electronic states, 2 runs (108 to 113 atoms): 175 to 232 s each on 16 vCPUs (AMD EPYC 9755, Intel Xeon).", "HSE06-D3(BJ) single point, with a search for lower electronic states (113 atoms): 31 s on one H100.", "ωB97M-V single point, with a search for lower electronic states (113 atoms): 76 s on one H100.", "rev-vdW-DF2 single point of a molecule in the DFT code, with a search for lower electronic states (5 atoms): 22 s on 8 vCPUs (AMD EPYC).", "RPBE single point of a molecule in the DFT code, with a search for lower electronic states (5 atoms): 11 s on 8 vCPUs (AMD EPYC).", "HSE06-D3(BJ) single point of a molecule in the DFT code, with a search for lower electronic states (5 atoms): 22 s on 8 vCPUs (AMD EPYC).", "HSE06-D3(BJ) single point, with a search for lower electronic states (108 atoms): 1,900 s on 16 vCPUs (Intel Xeon).", "rev-vdW-DF2 single points on 3 structures in the DFT code, with a search for lower electronic states, 2 runs (113 atoms): 710 to 1,830 s each on 16 vCPUs (AMD EPYC, Intel Xeon Platinum 8259CL).", "RPBE single points on 3 structures in the DFT code, with a search for lower electronic states, 2 runs (113 atoms): 912 to 1,471 s each on 16 vCPUs (Intel Xeon).", "HSE06-D3(BJ) single points on 3 structures in the DFT code, with a search for lower electronic states (113 atoms): 5,127 s on 16 vCPUs (Intel Xeon 6975P-C).", "r²SCAN+rVV10 force constants by finite differences in the DFT code, 7 runs (108 to 113 atoms): 1,339 to 3,889 s each on 16 vCPUs (AMD EPYC, AMD EPYC 9755, Intel Xeon, Intel Xeon 6975P-C).", "r²SCAN+rVV10 force constants by finite differences in the DFT code (5 atoms): 99 s on 8 vCPUs (AMD EPYC).", "HSE06-D3(BJ) single points on 3 structures in the DFT code, with a search for lower electronic states (113 atoms): 97 s on one H100."]}